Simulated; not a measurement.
{"title": "First ligand exchange, on hydroxylated anatase TiO₂(001), with 4.7 terminal OH per nm²: TiCl₄ binds at O–H and loses Cl as HCl", "sort": "first ligand exchange", "process": "Steps of this sort occur in a precursor's half-cycle of atomic layer deposition. These molecules and this surface are one of many combinations that were calculated for comparison, and need not be a working process.", "equation": "O–H* + TiCl₄ → O–TiCl₃* + HCl", "notation": "A star marks what is bound to the surface.", "surface": "hydroxylated anatase TiO₂(001), with 4.7 terminal OH per nm²", "molecules": ["TiCl₄, titanium tetrachloride", "HCl, hydrogen chloride"], "series": [{"series": "on several surfaces: TiCl₄ binds at X–H and loses Cl as HCl", "what_changes": "the surface", "here": "hydroxylated anatase TiO₂(001), with 4.7 terminal OH per nm²"}, {"series": "on hydroxylated anatase TiO₂(001), with 4.7 terminal OH per nm²: MCl₄ binds at O–H and loses Cl as HCl", "what_changes": "the central atom M", "here": "Ti"}, {"series": "on hydroxylated anatase TiO₂(001), with 4.7 terminal OH per nm²: TiL₄ binds at O–H and loses L as HL", "what_changes": "the ligand L", "here": "Cl"}, {"series": "on hydroxylated anatase TiO₂(001), with 4.7 terminal OH per nm²: a precursor of Ti binds at O–H and loses Cl as HCl", "what_changes": "the rest of the precursor", "here": "TiCl₄"}, {"series": "on hydroxylated anatase TiO₂(001), with 4.7 terminal OH per nm²: TiCl₄ loses one Cl after another, the first as it arrives from the gas", "what_changes": "the number of ligands already lost", "here": 0}], "method": {"slab": "The slab was cut from the bulk crystal, with 4 trilayers, of which the lowest 2 are held. Split water has opened every third row of its Ti–O–Ti bridges, at places that were sought with the learned potential PET-MAD and ranked in r²SCAN+rVV10. Its back has the same ending, which is held too. The cell has r²SCAN+rVV10's own lattice constants. The spacing of the opened rows is this cell's, and the slab leaves out the real clean face's reconstruction. One OH in six gives no hydrogen bond. For this record DFT relaxed all but the 63 held atoms of the slab's 126 (Ti₃₆H₁₂O₇₈), in a periodic cell of 11.33 by 11.33 Å at 90° (1.28 nm²) that is 27.5 Å high.", "dft": "Plane-wave PAW DFT in our DFT code, with a cutoff of 540 eV (around which the plane waves fade out), a 2×2 mesh of k-points shifted from Γ by 0.5 and 0.5 of a step, Gaussian smearing of 0.01 eV and a dipole correction. Each gas is one molecule in a box, at the same cutoff. Structures were converged on r²SCAN+rVV10's own forces, to 0.03 eV/Å unless a doubt says otherwise, by our optimiser, in which a learned potential only chooses the next point. Each energy is then a single point with a search for lower electronic states, magnetic ones included. The values in HSE06-D3(BJ), rev-vdW-DF2, RPBE and ωB97M-V are such single points on r²SCAN+rVV10's structures, and not those methods' own minima or saddles. RPBE has no dispersion term, so can put a state that dispersion binds, as it does a large adsorbed molecule, far too high.", "search": "Paths were searched with the potential PET-MAD (PET-MAD-S 1.6, learned from r²SCAN without spin), with D3(BJ) added. From 26 choices of reacting atoms it relaxed 256 poses with the bonds half made, tried to climb from 34 of them to saddles, and drove the bonds from 20 other starts, and found 31 paths, repeats included. The choices were of these sorts: at an OH bonded to one Ti, with that group's own hydrogen; at an OH bonded to one Ti, with the proton of a neighbour, an OH bonded to one Ti; at an OH bonded to one Ti, with that group's own hydrogen, from a start that also touches an OH bonded to one Ti; at an OH bonded to one Ti, with that group's own hydrogen, from a start that also touches an O atom bonded to three Ti. A second learned potential made 177 further searches for saddles and relaxed 200 poses of the adsorbed gas. The path that is given began as the second potential's proposal. 7 of the lowest paths were then tried in DFT. The record gives one that runs downhill from the gas if there is one, and otherwise the lowest, preferring those without side reactions. Each saddle has a negative curvature in DFT, and was followed down on both sides. A lower path, or another reaction altogether, may exist. Any barrier between the gas and the path's start wasn't searched for in DFT.", "zero_point_terms": "They are harmonic, from the vibrations of 11 atoms at and around the reacting bonds, with all the others held. Each is for r²SCAN+rVV10's own states, and needn't suit a method whose value is between others.", "warnings": "The optimiser's points go through the program's interface for dynamics, which can warn of a trajectory's energy whenever the search jumps to an unrelated structure. A real change of electronic state at a given structure shows against its single point, and is then listed as a doubt."}, "known_errors": ["This sort of step missed our check against measurements. Against 4 measured apparent activation energies, of silanes with silica's OH and of water with Al–CH₃, with zero-point terms added, r²SCAN+rVV10 was off by 0.27 eV on average (31% of their mean size), and too low in 2. On the same structures the error was 0.26 eV (30%) in HSE06-D3(BJ), 0.28 eV (33%) in rev-vdW-DF2, 0.48 eV (56%) in RPBE. Of 5 differences over 0.3 eV between those cases, r²SCAN+rVV10 had the right sign in 3, and was off by 0.45 eV (55%) on average. One reference was measured in supercritical CO₂, and one is our slope through two measured rates. No barrier of a metal precursor, or on a nitride, was checked. As a rough test of energies, one molecule's ligand exchanges in r²SCAN+rVV10 released this share of a whole cycle's measured heat, which includes the film's condensation: 72% for Al₂O₃.", "In 97 random steps of this kind, searched with one potential, a second search with twice the tries found a path more than 0.1 eV lower, or one with no barrier, in 16, where barriers averaged 0.9 eV. Three slower ones hadn't ended, and neither search can find a mechanism that wasn't among its routes.", "On our structures, mostly of non-metals, VASP's single points repeated 133 of r²SCAN+rVV10's barriers to 0.008 eV on average (1% of their mean size), and 159 reaction energies to 0.012 eV (1%). A finer k-mesh moved such values by under 0.01 eV on average (under 1%), and by 0.17 eV at most.", "Energies are electronic ones, extrapolated to no smearing, with no zero-point, thermal or entropy terms and no spin–orbit coupling. They hold for this slab and coverage, and the slab's size wasn't varied for this case."], "doubts": ["Some of these results are doubtful; see the notes after them."], "reacting_bonds": {"site_and_mechanism": "at an OH bonded to one Ti, with the proton of a neighbour, an OH bonded to one Ti", "bonds_to_form": ["H121–Cl128", "Ti127–O123"], "bonds_to_break": ["O116–H121"], "bonds_free_to_break_or_stay": ["Ti127–Cl128"]}, "outcome": "One saddle was found on the path. The path's largest rise is from the adsorbed complex to the products apart.", "values": [{"quantity": "barrier", "definition": "The energy of the saddle less that of the adsorbed complex. The path itself starts 0.05 eV above the latter, and no barrier between those two was calculated.", "eV": {"r²SCAN+rVV10": 0.24, "HSE06-D3(BJ)": 0.23, "rev-vdW-DF2": 0.21, "RPBE": 0.15, "ωB97M-V": 0.31}, "agreement": "The slab's 4 methods with dispersion span 0.10 eV, or 42% of r²SCAN+rVV10's value.", "zero_point_term_to_add_eV": {"r²SCAN+rVV10": -0.1}}, {"quantity": "saddle's energy from the gas", "definition": "The energy of the saddle less that of the reactants apart. It's negative where the saddle lies below the gas's level.", "eV": {"r²SCAN+rVV10": -0.59, "HSE06-D3(BJ)": -0.8, "rev-vdW-DF2": -0.43, "RPBE": 0.36, "ωB97M-V": -0.54}, "agreement": "The slab's 4 methods with dispersion agree on the sign, and span 0.37 eV, or 63% of r²SCAN+rVV10's value. RPBE, without dispersion, has the opposite sign to r²SCAN+rVV10.", "zero_point_term_to_add_eV": {"r²SCAN+rVV10": -0.07}}, {"quantity": "reverse barrier", "definition": "The energy of the saddle less that of the path's end.", "eV": {"r²SCAN+rVV10": 0.03, "HSE06-D3(BJ)": 0.07, "rev-vdW-DF2": 0.06, "RPBE": 0.18, "ωB97M-V": 0.12}, "agreement": "The slab's 4 methods with dispersion span 0.09 eV.", "zero_point_term_to_add_eV": {"r²SCAN+rVV10": -0.02}}, {"quantity": "largest rise", "definition": "Each method's own largest rise from one state to a later one, between the reactants and the products, among the states that it calculated. In r²SCAN+rVV10 it's from the adsorbed complex to the products apart.", "eV": {"r²SCAN+rVV10": 0.69, "HSE06-D3(BJ)": 0.65, "rev-vdW-DF2": 0.58, "RPBE": 0.36, "ωB97M-V": 0.55}, "agreement": "The slab's 4 methods with dispersion span 0.14 eV, or 20% of r²SCAN+rVV10's value.", "zero_point_term_to_add_eV": {"r²SCAN+rVV10": -0.14}}, {"quantity": "adsorption energy", "definition": "The energy of the adsorbed complex less that of the reactants apart. It's negative where the gas binds, before it reacts. Only places near the reacting sites were searched.", "eV": {"r²SCAN+rVV10": -0.83, "HSE06-D3(BJ)": -1.03, "rev-vdW-DF2": -0.64, "RPBE": 0.21, "ωB97M-V": -0.86}, "agreement": "The slab's 4 methods with dispersion agree on the sign, and span 0.39 eV, or 47% of r²SCAN+rVV10's value. RPBE, without dispersion, has the opposite sign to r²SCAN+rVV10.", "zero_point_term_to_add_eV": {"r²SCAN+rVV10": 0.03}}, {"quantity": "reaction energy", "definition": "The energy of the products apart less that of the reactants apart. It's negative where the step releases energy. The surface after was relaxed from this path's end, and may not be in its lowest form.", "eV": {"r²SCAN+rVV10": -0.14, "HSE06-D3(BJ)": -0.38, "rev-vdW-DF2": -0.06, "RPBE": 0.26, "ωB97M-V": -0.31}, "agreement": "The slab's 4 methods with dispersion agree on the sign, and span 0.32 eV, or 229% of r²SCAN+rVV10's value. RPBE, without dispersion, has the opposite sign to r²SCAN+rVV10.", "zero_point_term_to_add_eV": {"r²SCAN+rVV10": -0.11}}, {"quantity": "reaction energy to the lowest product found", "definition": "The same equation's energy, to the lowest product of a separate search over sites and conformers, which a learned potential proposed and DFT relaxed. No path to that product was calculated. This case's series take this value. Its route or site, before it relaxed: with the Ti set on two O of the face's, in a search over the places beside its anchor. In it O116 is bonded to Ti127 and Ti105; Ti127 is bonded to O116, O113, Cl128, Cl130 and Cl131. It's the lower of the two in r²SCAN+rVV10, but in RPBE the product of the plain reaction energy lies lower.", "eV": {"r²SCAN+rVV10": -0.54, "HSE06-D3(BJ)": -0.73, "rev-vdW-DF2": -0.3, "RPBE": 0.65, "ωB97M-V": -0.65}, "agreement": "The slab's 4 methods with dispersion agree on the sign, and span 0.43 eV, or 80% of r²SCAN+rVV10's value. RPBE, without dispersion, has the opposite sign to r²SCAN+rVV10."}, {"quantity": "reaction energy before anything leaves", "definition": "The energy of the path's end less that of the reactants apart.", "eV": {"r²SCAN+rVV10": -0.62, "HSE06-D3(BJ)": -0.87, "rev-vdW-DF2": -0.49, "RPBE": 0.18, "ωB97M-V": -0.66}, "agreement": "The slab's 4 methods with dispersion agree on the sign, and span 0.38 eV, or 61% of r²SCAN+rVV10's value. RPBE, without dispersion, has the opposite sign to r²SCAN+rVV10.", "zero_point_term_to_add_eV": {"r²SCAN+rVV10": -0.05}}, {"quantity": "desorption energy of what leaves", "definition": "The energy of the products apart less that of the path's end. It includes the surface's relaxation afterwards, and no barrier to it was searched for.", "eV": {"r²SCAN+rVV10": 0.48, "HSE06-D3(BJ)": 0.49, "rev-vdW-DF2": 0.43, "RPBE": 0.08, "ωB97M-V": 0.36}, "agreement": "The slab's 4 methods with dispersion agree on the sign, and span 0.13 eV, or 27% of r²SCAN+rVV10's value. RPBE, without dispersion, has the same sign as r²SCAN+rVV10.", "zero_point_term_to_add_eV": {"r²SCAN+rVV10": -0.06}}], "rate_constants": {"about": "log₁₀ of rates in s⁻¹ over one saddle at one site, by harmonic transition-state theory. Each takes its method's energies, and r²SCAN+rVV10's quantum vibrations of the atoms that the zero-point terms cover, with those under 50 cm⁻¹ raised to that. The spread is that of the methods with dispersion. It isn't the whole error, since tunnelling, other paths, anharmonic motion and the other atoms' entropy are left out. None is given where a barrier is too low for the theory, or from a molecule that the method binds by under 3kT. They haven't been checked against measurements, and aren't rates of growth or etching.", "tables": [{"of": "From the gas over the saddle. It's for a free site and an ideal gas at 1 Torr, and holds while adsorbed molecules mostly desorb again. None is given where they would mostly fill the site. The products lie above this saddle, so the whole step can be far slower.", "rates": [{"celsius": 400, "log10_per_second": {"r²SCAN+rVV10": null, "HSE06-D3(BJ)": null, "rev-vdW-DF2": 4.2, "RPBE": -1.7, "ωB97M-V": null}}]}, {"of": "From the adsorbed complex over the saddle. The molecule can desorb instead, so this doesn't rank gases by how readily they react. The products lie above this saddle, so the whole step can be far slower.", "rates": [{"celsius": 100, "log10_per_second": {"r²SCAN+rVV10": 10.8, "HSE06-D3(BJ)": 10.9, "rev-vdW-DF2": 11.2, "RPBE": null, "ωB97M-V": 9.8}, "spread_in_decades": 1.4}, {"celsius": 200, "log10_per_second": {"r²SCAN+rVV10": 11.2, "HSE06-D3(BJ)": 11.3, "rev-vdW-DF2": 11.5, "RPBE": null, "ωB97M-V": 10.4}, "spread_in_decades": 1.1}, {"celsius": 300, "log10_per_second": {"r²SCAN+rVV10": 11.5, "HSE06-D3(BJ)": 11.5, "rev-vdW-DF2": 11.7, "RPBE": null, "ωB97M-V": 10.8}, "spread_in_decades": 0.9}, {"celsius": 400, "log10_per_second": {"r²SCAN+rVV10": 11.7, "HSE06-D3(BJ)": 11.7, "rev-vdW-DF2": 11.9, "RPBE": null, "ωB97M-V": 11.1}, "spread_in_decades": 0.8}]}, {"of": "Backwards from the path's end over the saddle. The molecule can desorb instead, so this doesn't rank gases by how readily they react.", "rates": [{"celsius": 100, "log10_per_second": {"r²SCAN+rVV10": null, "HSE06-D3(BJ)": 11.2, "rev-vdW-DF2": 11.3, "RPBE": null, "ωB97M-V": 10.5}}, {"celsius": 200, "log10_per_second": {"r²SCAN+rVV10": null, "HSE06-D3(BJ)": 11.3, "rev-vdW-DF2": 11.4, "RPBE": null, "ωB97M-V": 10.8}}, {"celsius": 300, "log10_per_second": {"r²SCAN+rVV10": null, "HSE06-D3(BJ)": 11.4, "rev-vdW-DF2": 11.5, "RPBE": null, "ωB97M-V": 11.0}}, {"celsius": 400, "log10_per_second": {"r²SCAN+rVV10": null, "HSE06-D3(BJ)": 11.5, "rev-vdW-DF2": 11.5, "RPBE": null, "ωB97M-V": 11.1}}]}]}, "states": {"about": "All of these are r²SCAN+rVV10's, unless a key names another method. An atom's number is its place in the cell, and a bonded neighbour is any atom within about 1.3 times the sum of the covalent radii, which at a saddle can be a mere contact. Energies count from the surface before the step, with any arriving gas far away. An imaginary wavenumber is from DFT's curvature along a direction that the optimiser's model gave, so its size is a lower limit. Stiff vibrations are the harmonic ones above 1300 cm⁻¹, of the atoms around the reacting bonds alone. A slab's gap and edges are those of the whole thin slab at its k-points, surface states and underside included, so they aren't the material's own. Those points omit Γ, so they can overstate even the slab's gap, and serve only to compare states. Where a molecule has no bound empty level, its LUMO is a state of its box. The dipole is the whole cell's, and is positive where its positive end is on top.", "in_order": [{"state": "the surface before the step", "is": "a minimum", "lengths_Å": {"O116–H121": 1.0}, "stiff_vibrations_per_cm": [2999, 3817], "bonded_neighbours_Å": {"O116": "H121 1.00, Ti105 1.77", "H121": "O116 1.00", "O123": "H126 0.96, Ti106 1.85"}, "bader_charges_e": {"O116": -1.17, "H121": 0.66, "O123": -1.17}, "gap_eV": {"r²SCAN+rVV10": 3.1, "HSE06-D3(BJ)": 4.25}, "band_edges_from_the_vacuum_eV": {"r²SCAN+rVV10": {"highest_filled": -8.0, "lowest_empty": -4.9}, "HSE06-D3(BJ)": {"highest_filled": -8.79, "lowest_empty": -4.54}}, "dipole_e_Å": 0.01}, {"state": "the arriving gas", "is": "a molecule of TiCl₄", "lengths_Å": {"Ti127–Cl128": 2.17}, "bonded_neighbours_Å": {"Ti127": "Cl131 2.17, Cl128 2.17, Cl129 2.17, Cl130 2.17", "Cl128": "Ti127 2.17"}, "bader_charges_e": {"Ti127": 2.03, "Cl128": -0.51}, "homo_lumo_gap_eV": {"r²SCAN+rVV10": 4.07, "HSE06-D3(BJ)": 5.11}}, {"state": "the adsorbed complex", "is": "a minimum off the path, the lowest that was found with the gas whole, which may lie at another site", "energy_eV": -0.83, "lengths_Å": {"Ti127–Cl128": 2.24, "Ti127–O116": 2.13, "Cl129–H124": 2.26}, "stiff_vibrations_per_cm": [2891, 3687], "bonded_neighbours_Å": {"O116": "H121 1.01, Ti105 1.89, Ti127 2.13", "H124": "O115 0.97", "Ti127": "O116 2.13, Cl130 2.21, Cl131 2.23, Cl128 2.24, Cl129 2.24", "Cl128": "Ti127 2.24", "Cl129": "Ti127 2.24"}, "bader_charges_e": {"O116": -1.25, "H124": 0.61, "Ti127": 2.1, "Cl128": -0.55, "Cl129": -0.56, "sum over the atoms from the gas": -0.05}, "gap_eV": {"r²SCAN+rVV10": 2.75, "HSE06-D3(BJ)": 3.71}, "dipole_e_Å": -0.37, "other_bonds_since_the_reactants": "O116–Ti127 formed"}, {"state": "the path's start", "is": "a minimum", "energy_eV": -0.78, "lengths_Å": {"H121–Cl128": 1.83, "Ti127–O123": 1.8, "O116–H121": 1.03, "Ti127–Cl128": 2.53}, "other_bonds_since_the_reactants": "O116–H126 formed, and O123–H126 parted"}, {"state": "the saddle", "is": "a saddle", "energy_eV": -0.59, "lengths_Å": {"H121–Cl128": 1.49, "Ti127–O123": 1.76, "O116–H121": 1.25, "Ti127–Cl128": 3.64}, "angles_deg": {"O116–H121–Cl128": 180, "Ti127–Cl128–H121": 67, "Cl128–Ti127–O123": 77}, "imaginary_wavenumber_per_cm": 78, "stiff_vibrations_per_cm": [1310, 3683], "bonded_neighbours_Å": {"O116": "H126 0.97, H121 1.25, Ti105 1.88", "H121": "O116 1.25, Cl128 1.49", "O123": "Ti127 1.76, Ti106 1.84", "Ti127": "O123 1.76, Cl131 2.18, Cl129 2.21, Cl130 2.21", "Cl128": "H121 1.49"}, "bader_charges_e": {"O116": -1.18, "H121": 0.53, "O123": -1.07, "Ti127": 2.1, "Cl128": -0.58}, "gap_eV": {"r²SCAN+rVV10": 2.35, "HSE06-D3(BJ)": 3.32}, "dipole_e_Å": -0.47, "other_bonds_since_the_reactants": "O116–H126 formed, and O123–H126 parted"}, {"state": "the path's end", "is": "a minimum", "energy_eV": -0.62, "lengths_Å": {"H121–Cl128": 1.35, "Ti127–O123": 1.75, "O116–H121": 1.56, "Ti127–Cl128": 4.36}, "stiff_vibrations_per_cm": [2003, 3702], "bonded_neighbours_Å": {"O116": "H126 0.97, Ti105 1.84", "H121": "Cl128 1.35", "O123": "Ti127 1.75, Ti106 1.85", "Ti127": "O123 1.75, Cl131 2.18, Cl129 2.21, Cl130 2.21", "Cl128": "H121 1.35"}, "bader_charges_e": {"O116": -1.16, "H121": 0.44, "O123": -1.07, "Ti127": 2.1, "Cl128": -0.46}, "gap_eV": {"r²SCAN+rVV10": 2.97, "HSE06-D3(BJ)": 4.01}, "dipole_e_Å": -0.31, "other_bonds_since_the_reactants": "O116–H126 formed, and O123–H126 parted"}, {"state": "the surface after the step", "is": "a minimum", "lengths_Å": {"Ti127–O123": 1.74}, "stiff_vibrations_per_cm": [3670], "bonded_neighbours_Å": {"O116": "H126 0.97, Ti105 1.80", "O123": "Ti127 1.74, Ti106 1.86", "Ti127": "O123 1.74, Cl131 2.18, Cl129 2.20, Cl130 2.22"}, "bader_charges_e": {"O116": -1.16, "O123": -1.06, "Ti127": 2.1}, "gap_eV": {"r²SCAN+rVV10": 3.1, "HSE06-D3(BJ)": 4.25}, "band_edges_from_the_vacuum_eV": {"r²SCAN+rVV10": {"highest_filled": -8.22, "lowest_empty": -5.13}, "HSE06-D3(BJ)": {"highest_filled": -9.02, "lowest_empty": -4.76}}, "dipole_e_Å": -0.15, "other_bonds_since_the_reactants": "O116–H126 formed, and O123–H126 parted"}, {"state": "the leaving gas", "is": "a molecule of HCl", "lengths_Å": {"H121–Cl128": 1.28}, "stiff_vibrations_per_cm": [2969], "bonded_neighbours_Å": {"H121": "Cl128 1.28", "Cl128": "H121 1.28"}, "bader_charges_e": {"H121": 0.29, "Cl128": -0.29}, "homo_lumo_gap_eV": {"r²SCAN+rVV10": 7.77, "HSE06-D3(BJ)": 8.29}}]}, "structures": {"about": "Positions in Å of the reacting groups and the atoms that hold them, with the vacuum along +z. The slab is periodic in its plane, so two bonded atoms may be printed a cell apart. The minima and saddles are r²SCAN+rVV10's.", "the path's start": "Ti105 -0.01 6.07 15.41; Ti106 0.01 1.41 15.51; O116 -0.37 5.17 17.12; H121 0.31 4.88 17.83; O123 0.02 2.40 17.02; H126 -1.27 4.97 17.44; Ti127 -0.15 2.24 18.80; Cl128 1.47 4.15 19.04; Cl129 -1.75 0.60 18.74; Cl130 -1.68 3.70 19.61; Cl131 1.34 0.97 19.81", "the saddle": "Ti105 0.00 6.09 15.43; Ti106 0.00 1.43 15.52; O116 -0.19 5.02 16.97; H121 0.64 4.98 17.91; O123 -0.06 2.28 17.16; H126 -1.06 4.80 17.32; Ti127 -0.46 1.96 18.84; Cl128 1.63 4.93 19.03; Cl129 -1.88 0.26 18.84; Cl130 -1.66 3.65 19.60; Cl131 1.28 1.35 20.00", "the path's end": "Ti105 0.00 6.09 15.47; Ti106 0.00 1.43 15.50; O116 -0.08 5.06 16.98; H121 0.85 5.42 18.19; O123 -0.11 2.31 17.13; H126 -0.91 4.74 17.35; Ti127 -0.48 1.99 18.81; Cl128 1.70 5.75 19.18; Cl129 -1.83 0.25 18.94; Cl130 -1.60 3.74 19.57; Cl131 1.37 1.64 19.91"}, "notes_on_the_results": {"doubts": ["By the path's start, O123–H126 parted too. The equation doesn't show that, and the energies include it."]}, "run_times": ["search for the step's paths with the learned potential PET-MAD and D3(BJ) (131 atoms): 4,482 s on 16 vCPUs (Intel Xeon).", "first guesses at the step's saddles with the learned potential PET-MAD and D3(BJ) (131 atoms): 364 s on 16 vCPUs (Intel Xeon).", "searches for saddles and their ends with a learned potential, and not DFT, 3 runs (131 atoms): 41 to 439 s each on one shared H100.", "turning groups about their bonds, with no energies: 2 s on 4 vCPUs (AMD EPYC).", "relaxations with a learned potential, and not DFT, 2 runs (129 to 131 atoms): 42 to 53 s each on one shared H100.", "checks of the proposed structures with the learned potential PET-MAD and D3(BJ), 2 runs (131 atoms): 106 to 680 s each on 8 vCPUs (AMD EPYC).", "r²SCAN+rVV10 relaxation in our DFT code, with the learned potential PET-MAD choosing the steps, 13 runs (126 to 131 atoms): 73 to 632 s each on 16 vCPUs (AMD EPYC, Intel Xeon).", "r²SCAN+rVV10 single point in our DFT code, with a search for lower electronic states, 16 runs (126 to 131 atoms): 207 to 370 s each on 16 vCPUs (AMD EPYC, Intel Xeon).", "r²SCAN+rVV10 relaxation of a molecule in our DFT code, with the learned potential PET-MAD choosing the steps, 2 runs (2 to 5 atoms): 19 to 20 s each on 8 vCPUs (AMD EPYC, Intel Xeon).", "r²SCAN+rVV10 single point of a molecule in our DFT code, with a search for lower electronic states, 2 runs (2 to 5 atoms): 18 to 27 s each on 8 vCPUs (AMD EPYC).", "r²SCAN+rVV10 search for saddles and their ends in our DFT code, with the learned potential PET-MAD choosing the steps (131 atoms): 5,727 s on 16 vCPUs (AMD EPYC).", "search for the lowest product with the learned potential PET-MAD and D3(BJ) (131 atoms): 765 s on 16 vCPUs (AMD EPYC).", "relaxations with the learned potential PET-MAD and D3(BJ) (129 atoms): 249 s on 16 vCPUs (AMD EPYC).", "rev-vdW-DF2 single point in our DFT code, with a search for lower electronic states, 2 runs (126 to 129 atoms): 97 to 159 s each on 16 vCPUs (AMD EPYC, Intel Xeon).", "RPBE single point in our DFT code, with a search for lower electronic states, 2 runs (126 to 129 atoms): 88 to 373 s each on 16 vCPUs (AMD EPYC, Intel Xeon).", "HSE06-D3(BJ) single point in our DFT code, with a search for lower electronic states (129 atoms): 52 s on one H100.", "ωB97M-V single point in our DFT code, with a search for lower electronic states (129 atoms): 95 s on one H100.", "rev-vdW-DF2 single point of a molecule in our DFT code, with a search for lower electronic states, 2 runs (2 to 5 atoms): 15 to 17 s each on 8 vCPUs (AMD EPYC, Intel Xeon).", "RPBE single point of a molecule in our DFT code, with a search for lower electronic states, 2 runs (2 to 5 atoms): 7 s each on 8 vCPUs (AMD EPYC, Intel Xeon).", "HSE06-D3(BJ) single point of a molecule in our DFT code, with a search for lower electronic states, 2 runs (2 to 5 atoms): 18 to 30 s each on 8 vCPUs (AMD EPYC).", "ωB97M-V single point of a molecule in our DFT code, with a search for lower electronic states, 2 runs (2 to 5 atoms): 48 to 73 s each on 8 vCPUs (AMD EPYC).", "HSE06-D3(BJ) single point in our DFT code, with a search for lower electronic states (126 atoms): 38 s on one H200.", "ωB97M-V single point in our DFT code, with a search for lower electronic states (126 atoms): 80 s on one H200.", "rev-vdW-DF2 single points on 4 structures in our DFT code, with a search for lower electronic states (131 atoms): 652 s on 16 vCPUs (AMD EPYC).", "RPBE single points on 4 structures in our DFT code, with a search for lower electronic states (131 atoms): 502 s on 16 vCPUs (AMD EPYC).", "HSE06-D3(BJ) single points on 4 structures in our DFT code, with a search for lower electronic states (131 atoms): 147 s on one H200.", "ωB97M-V single points on 4 structures in our DFT code, with a search for lower electronic states (131 atoms): 356 s on one H200.", "r²SCAN+rVV10 force constants by finite differences in our DFT code, 5 runs (126 to 131 atoms): 865 to 1,679 s each on 16 vCPUs (AMD EPYC).", "r²SCAN+rVV10 force constants by finite differences in our DFT code, 2 runs (2 to 5 atoms): 31 to 121 s each on 8 vCPUs (AMD EPYC, Intel Xeon)."]}